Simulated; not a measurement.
{"property": "adsorption energy", "adsorbate": "C2H2", "adsorbate_name": "acetylene", "adsorbate_formula": "C2H2", "surface": "bare Mo(110)", "series": ["Adsorption of the C2 hydrocarbons on bare Mo(110), changing the order of the C–C bond", "Adsorption of C2H2 on the close-packed faces of bare metals, changing the metal", "Adsorption of C2H2 on the metals, nitrides and oxides that meet in selective deposition, changing the surface"], "definition": "The energy of the slab with one adsorbate, less those of the relaxed clean slab and the free adsorbate, so that a negative one means binding. It has no zero-point, thermal or spin–orbit term.", "method": "Plane-wave PAW DFT, with a dipole correction and Gaussian smearing of 0.2 eV, extrapolated to none. r²SCAN+rVV10 relaxed the slabs at a cutoff of 570 eV with a Γ-centred 3×3 mesh. rev-vdW-DF2, vdW-DF2 and RPBE each relaxed the lowest structure and its references again, with no search of its own (so a looser form may be lower in it) and with the slab scaled to its own lattice, at 510 eV (570 for vdW-DF2). The free adsorbate is in a box, at Γ with 0.01 eV of smearing. The DFT code's cutoffs are the middle of a smooth edge, and its single points have its search for lower electronic states. The slab's runs have no spin.", "slab": "The slab was cut from the bulk crystal, with 4 atomic layers. The lowest 2 are held at the bulk's places. Its cell has 64 Mo, and one adsorbate on one side, which is 0.89 per nm².", "search": "The learned potential PET-MAD with D3 and another learned potential proposed poses from 208 starts and 48 further moves. DFT took a few steps in 4 trials, and went on to relax 1. The search was for the whole molecule, and didn't look for its reactions, whose products may lie much lower. Starts were put in contact, so a barrier may lie between the gas and a structure here.", "known_errors": "Against 16 measured energies of NH₃ and small organic molecules on Cu, Ag, Au and Pt, r²SCAN+rVV10 failed our check. It missed them by 0.22 eV on average (31% of their mean), always binding too strongly, and changes between like cases by 0.22 eV (42%). The other methods' errors in the energies were 11% in rev-vdW-DF2, 34% in vdW-DF2 and 55% in RPBE (4 cases). Against the RPA on its own structures, on Cu, Ru, Mo and TiN, r²SCAN+rVV10 bound molecules more strongly by 0.42 eV on average (44%, in 38 cases), and atoms and radicals by 0.45 eV (12%, in 17). rev-vdW-DF2 did so by 21% and 13%. In 70 random cases, two searches that were at least as thorough as this one differed by over 0.05 eV in five (by up to 1.2 eV, or about 50%), and in a sixth only one of them found a minimum with the molecule whole. So a lower structure is missed in a few per cent or more. In 25 cases, 1.3 to 2 times the area moved the energy by 0.02 eV on average (1%), and 0.19 at most. On ten metallic faces two more held layers moved CO's and O's energies by 0.06 eV on average (2%), and by 0.13 at most.", "adsorption_energy_eV": {"r²SCAN+rVV10": -4.47, "rev-vdW-DF2": -4.14, "vdW-DF2": -2.95, "RPBE": -3.45}, "agreement": "The 4 functionals agree on the sign. They span 1.52 eV, or 34% of r²SCAN+rVV10's value.", "log10_of_the_desorption_rate_per_s": {"about": "Only an estimate, which takes the binding energy for the barrier. Its prefactor of 1e15 per second is assumed, and could be off by two or three powers of ten. Each 0.1 eV of error in the energy is about another, and r²SCAN+rVV10 mostly binds too strongly, so the true rate is probably higher, and may lie outside the range. A reaction may come first.", "150 °C": {"r²SCAN+rVV10": -38, "range_over_the_functionals": [-38, -20]}, "300 °C": {"r²SCAN+rVV10": -24, "range_over_the_functionals": [-24, -11]}}, "in_r²SCAN+rVV10": {"geometry": {"about": "A bond here is a distance within 0.4 Å of the sum of two covalent radii, or 0.3 Å with H.", "binding": "2 of its C are each bonded to 3 Mo of the surface.", "bonds_to_the_surface": {"adsorbate C (which had bonds to 1 C and 1 H) to surface Mo": {"ang": [2.15, 2.15, 2.29, 2.29, 2.3, 2.3], "bond_index_ICOBI": [0.6, 0.6, 0.32, 0.32, 0.32, 0.32]}}, "height_of_its_lowest_C_over_the_outermost_Mo_ang": 1.55, "its_most_changed_bonds_free_and_adsorbed_ang": {"C–C": [[1.198, 1.423]], "C–H": [[1.062, 1.096], [1.063, 1.096]]}, "largest_move_in_the_slab_but_for_H_ang": {"Mo": 0.07}, "shortest_distance_to_its_periodic_images_ang": 9.0}, "parts_of_the_energy_eV": {"straining_the_slab": 0.11, "straining_the_adsorbate": 3.61, "joining_the_two_in_those_shapes": -8.19}, "rVV10's_term_within_the_whole_eV": -0.27, "bader_charges_e": {"warning": "Some basins in these runs were ill defined or lay off the nuclei, so these charges are less sure than usual.", "net_on_the_adsorbate's_atoms": -1.23, "at_its_closest_bonds_before_and_after": {"adsorbate C (which had bonds to 1 C and 1 H)": [-0.16, -0.67], "surface Mo": [-0.07, 0.29]}}, "dipole_of_the_free_adsorbate_debye": 0.0, "work_function_clean_and_covered_eV": [4.74, 4.46], "d_band_centre_of_the_clean_site_from_the_fermi_level_eV": {"Mo": -0.22}, "vibrations": {"about": "Harmonic and unscaled. The slab is fixed. Modes against the surface are rough, and those under 100 cm⁻¹ aren't listed.", "free_per_cm": [3516, 3416, 2059, 767, 765, 632, 631], "adsorbed_per_cm": [3023, 3007, 1163, 1157, 917, 852, 716, 463, 440, 344, 323, 313], "change_of_zero_point_energy_on_adsorption_eV": 0.06}, "structure": {"about": "In Å, from the slab's nearest atom, with z along the outward normal.", "cell_ang": [[10.891, 0.0, 0.0], [-3.63, 10.268, 0.0], [0.0, 0.0, 28.0]], "adsorbate": ["C -2.42 1.71 1.51", "C -1.25 0.89 1.51", "H -2.84 2.00 2.48", "H -0.83 0.59 2.47"], "nearest_atoms_of_the_slab": ["Mo 0.00 0.00 0.00", "Mo -3.67 2.59 0.00", "Mo -0.92 2.60 0.01", "Mo -2.75 0.00 0.01", "Mo -1.83 1.30 -2.17", "Mo 1.81 2.57 -0.05", "Mo -1.82 -2.56 -0.05", "Mo -5.48 0.02 -0.05", "Mo -1.85 5.16 -0.05", "Mo -0.93 -1.27 -2.18"]}}, "as_the_other_functionals_relaxed_it": {"rev-vdW-DF2": {"lattice_longer_by_percent": 0.1, "bond_from_its_C_to_Mo_ang": 2.16}, "vdW-DF2": {"lattice_longer_by_percent": 2.7, "bond_from_its_C_to_Mo_ang": 2.21}, "RPBE": {"lattice_longer_by_percent": 1.0, "bond_from_its_C_to_Mo_ang": 2.17}}, "orbital_levels_from_the_vacuum_eV": {"about": "An empty level within 1.2 eV of the vacuum is left out.", "r²SCAN+rVV10": {"free_adsorbate": {"highest_filled": -7.4}}}, "runs_below": "They are those on the slab with its adsorbate, and any that ran out of memory. The references' had like inputs, and are left out with their warnings. The first steps were stopped after six on purpose, which the DFT code can call a failure.", "run_times": ["relaxations with a learned potential, and not DFT (68 atoms): 11 s on one shared H100.", "search for poses with the learned potential PET-MAD-S 1.6.0 and D3 (68 atoms): 621 s on 16 vCPUs (AMD EPYC).", "r²SCAN+rVV10 first steps from several poses in the DFT code (68 atoms): 1,185 s on 8 vCPUs (AMD EPYC).", "r²SCAN+rVV10 forces at displaced structures, for vibrations, in the DFT code (68 atoms): 5,494 s on 8 vCPUs (Intel Xeon).", "run in the DFT code that needed more memory, 2 runs: 310 to 508 s each on 8 vCPUs (AMD EPYC).", "r²SCAN+rVV10 single point (68 atoms): 318 s on 16 vCPUs (AMD EPYC).", "rev-vdW-DF2 relaxation (68 atoms): 844 s on 8 vCPUs (Intel Xeon).", "rev-vdW-DF2 single point (68 atoms): 265 s on 8 vCPUs (Intel Xeon).", "vdW-DF2 relaxation (68 atoms): 306 s on 8 vCPUs (AMD EPYC).", "vdW-DF2 single point (68 atoms): 63 s on 16 vCPUs (AMD EPYC).", "RPBE relaxation (68 atoms): 238 s on 8 vCPUs (Intel Xeon).", "RPBE single point (68 atoms): 130 s on 8 vCPUs (Intel Xeon)."]}